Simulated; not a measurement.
{"formula": "KCdSb", "space_group": "P4/nmm", "property": "Mössbauer parameters", "of": {"nucleus": "121Sb"}, "method": {"name": "r²SCAN+rVV10", "program": "dft", "known_error": "In our tests its isomer shifts missed 16 measured ones by 0.5 mm/s on average, and its quadrupole couplings missed 83 measured ones of various elements, three of them Sb's, by 10% in the median."}, "notes": ["The parameters are for atoms at rest. Velocities are for the γ ray of 37.13 keV. The coupling is eQVzz, for the ground level's tabulated quadrupole moment Q of −543 mb (Stone, IAEA, INDC(NDS)-0833, 2021).", "The isomer shift is against InSb, from the density at the nucleus by a straight line that is fitted to the measured shifts of 16 sites. In our tests that line put InSb itself at +0.47 mm/s, and not at zero. How well it ranks similar crystals hasn't been tested.", "Spin–orbit coupling is left out, which can move the gradients at and beside Sb. In our tests it moved some heavy elements' by next to nothing, and Bi's in Bi₂Se₃ by over half.", "The remaining notes are on the crystal's structure and ground state.", "A real form can lie above another if it is made at high pressure or temperature. DFT can also misrank two forms, as r²SCAN puts rutile above anatase, and hcp Co above bcc."], "caution": "The crystal's structure or ground state is in some doubt; see the notes after the results.", "structure": {"origin_choice": 2, "cell": {"a": 4.786, "c": 8.218}, "sites": [["K", "2c", 0.25, 0.25, 0.3431], ["Cd", "2a", 0.75, 0.25, 0], ["Sb", "2c", 0.25, 0.25, 0.7877]], "relaxed_in": "r²SCAN+rVV10", "starting_structure": "a calculated one from the Materials Project"}, "values": {"sites": {"Sb": {"isomer_shift_mm_per_s": 0.44, "quadrupole_coupling_mm_per_s": -0.53, "Vzz_1e21_V_per_m2": 1.22, "asymmetry": 0, "Vzz_axis": "along c"}}}, "ground_state": {"method": "r²SCAN+rVV10", "program": "dft", "energy_above_hull_meV_per_atom": 6, "magnetic_order": "none"}, "notes_on_the_results": {"notes": ["By Löwdin's projections, Sb's valence shell holds 1.80 s and 4.65 p electrons, of which the p orbital along the axis of Vzz holds 1.56 electrons, and the two across it 1.54 each on average. These counts move charge from anions to cations, so they compare only between sites with like neighbours, and to about 0.03 electron. In our tests an imbalance of under 0.2 electron followed the gradient poorly. In a few test crystals an s electron was worth about −19 mm/s of shift, and a p electron +1.", "The remaining notes are on the crystal's structure and ground state.", "The crystal lies 6 meV per atom above another structure of this formula, one built by analogy with a form of NaCdSb, in space group Pnma.", "In r²SCAN+rVV10, a gap as narrow as this crystal's is often half the real one, or less."]}, "run_times": {"this_property": ["r²SCAN+rVV10 single point with electric field gradients (6 atoms, 2,016 k-points): 8 s on 16 vCPUs (AMD EPYC).", "r²SCAN+rVV10 single point with electric field gradients (6 atoms, 968 k-points): 24 s on 4 vCPUs (AMD EPYC).", "r²SCAN+rVV10 single point (6 atoms, 486 k-points): 19 s on 4 vCPUs (AMD EPYC).", "Together these used 5.0 vCPU-minutes."]}}